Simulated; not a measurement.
{"formula": "WTe2", "space_group": "R3m", "property": "dielectric response", "method": {"name": "r²SCAN perturbation theory for the field, and r²SCAN+rVV10 finite displacements for the vibrations, at 0 K", "program": "dft", "known_error": "In our tests against measurements, in r²SCAN, electronic permittivities over 5, in transition metals' compounds, were typically 16% too high (12 crystals), and static ones under 20 in those compounds were 13% off (10, mostly measured at room temperature)."}, "notes": ["In our tests on crystals that have gaps under 1.5 eV and no Pb or Bi, the electronic permittivity was up to 40% off.", "The indices and the reflectance, at normal incidence, hold well below the gap and above the vibrations, and the polarisability is by Clausius and Mossotti's relation. A single permittivity is a mean over directions, and the single index and the reflectance follow from the mean electronic permittivity. The principal indices are listed lowest first, and the birefringence is their spread.", "Tensors have x along a and y in the plane of a and b, and a Born tensor is that of the atom at its site's listed position, with a row for each direction of the field. An element's sites are numbered in the structure's order.", "The listed frequencies are harmonic, at Γ and transverse, with each degenerate set given once. Stability away from Γ wasn't calculated.", "The static permittivity is for a cell that keeps its shape, so it leaves out any part from a piezoelectric strain.", "The values leave out spin–orbit coupling.", "The remaining notes are on the crystal's structure and ground state.", "Without spin–orbit coupling, a narrow gap in r²SCAN+rVV10 of a compound of Sb, Te, Hg or Tl can be too wide as well as too narrow.", "With spin–orbit coupling a gap in r²SCAN+rVV10 is usually too narrow, so it needn't be nearer the real one than the gap without."], "caution": "Some of these results are doubtful; see the notes after them.", "values": {"static_permittivity": 15.0, "electronic_permittivity": 14.3, "ionic_permittivity": 0.66, "refractive_index": 3.78, "principal_refractive_indices": [2.805, 4.185, 4.185], "birefringence": 1.38, "reflectance_below_the_gap": 0.338, "electronic_polarisability_Å3_per_formula_unit": 15.1, "static_permittivity_tensor": [[18.4, 0, 0], [0, 18.4, 0], [0, 0, 8.0]], "electronic_permittivity_tensor": [[17.5, 0, 0], [0, 17.5, 0], [0, 0, 7.87]], "born_charges_e": [{"site": "W", "mean": -2.05, "tensor": [[-2.5, 0, 0], [0, -2.5, 0], [0, 0, -1.15]]}, {"site": "Te1", "mean": 1.05, "tensor": [[1.27, 0, 0], [0, 1.27, 0], [0, 0, 0.62]]}, {"site": "Te2", "mean": 0.99, "tensor": [[1.23, 0, 0], [0, 1.23, 0], [0, 0, 0.53]]}], "infrared_active_frequencies_cm-1": [125, 184, 200, 244], "permittivity_that_each_adds": [0.0, 0.0, 0.62, 0.04], "other_optical_frequencies_cm-1": [], "highest_polar_longitudinal_frequency_cm-1": 246}, "structure": {"cell": {"a": 3.543, "c": 21.452}, "sites": [["W", "3a", 0, 0, 0], ["Te", "3a", 0, 0, 0.2496], ["Te", "3a", 0, 0, 0.4172]], "relaxed_in": "r²SCAN+rVV10", "starting_structure": "a calculated one from the Open Quantum Materials Database"}, "ground_state": {"method": "r²SCAN+rVV10", "program": "dft", "energy_above_hull_meV_per_atom": 35, "magnetic_order": "none"}, "notes_on_the_results": {"notes": ["The least direct gap is only 1.17 eV in r²SCAN+rVV10, whose gaps are usually too narrow, so the electronic permittivity and the figures that grow with it may be too large. In our tests r²SCAN's ε∞ was 7% above measurement in GaAs, but 29% in Cu₂O, whose band edge has d states.", "Of the 0.66 that the ions add to the mean permittivity, 0.62 comes from the vibration at 200 cm⁻¹ (kinetic energy 58% W and 42% Te). The polar vibrations' mean frequency, weighted by what each adds and taken over inverse squares, is 202 cm⁻¹.", "The lowest optical vibration's kinetic energy is 100% Te, and the highest one's 58% W and 42% Te.", "The remaining notes are on the crystal's structure and ground state.", "The crystal lies 35 meV per atom above another structure of this formula, one from the Materials Project in space group Pmn2_1."]}, "run_times": {"this_property": ["r²SCAN+rVV10 finite-difference Γ-point phonons with their ground state (3 atoms, 338 k-points): 12 s on 16 vCPUs (AMD EPYC).", "r²SCAN DFPT permittivity and Born charges with their ground state (3 atoms, 338 k-points, further k-points of its own for the field's response): 38 s on 4 vCPUs (AMD EPYC).", "Together these used 5.7 vCPU-minutes."]}}